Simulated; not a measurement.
{"formula": "Ca2RuAl3", "space_group": "R-3m", "property": "electric field gradients and quadrupole couplings", "method": {"name": "r²SCAN", "program": "dft", "known_error": "In our tests on 74 crystals, none a known magnet or with a U, 83 quadrupole couplings lay typically 10% from the measured ones, but small ones can be far off, and in four salts with nearly degenerate d orbitals Fe's Mössbauer splittings were mostly 1.6 to 3 times too large."}, "notes": ["The gradients are for atoms at rest. Vzz is the tensor's principal value of largest size. A coupling is the size of eQVzz/h, for the isotope's tabulated quadrupole moment Q (Stone, IAEA, INDC(NDS)-0833, 2021).", "The gradients are those of the magnetic state, whose order, uneven filling of the orbitals or slight distortion can give a site a gradient or an asymmetry that the structure's symmetry forbids. Where it makes a site's atoms differ, the largest is given. An NQR line leaves out the hyperfine field of that order, which would split it."], "caution": "Some of these results are doubtful; see the notes after them.", "structure": {"cell": {"a": 5.559, "c": 13.191}, "sites": [["Ca", "6c", 0, 0, 0.3723], ["Ru", "3a", 0, 0, 0], ["Al", "9d", 0.5, 0, 0.5]], "relaxed_in": "r²SCAN", "starting_structure": "a calculated one from the Alexandria database"}, "values": {"sites": {"Ca": {"Vzz_1e21_V_per_m2": 1.71, "asymmetry": 0.0, "isotope": "43Ca", "quadrupole_coupling_size_MHz": 1.69, "highest_NQR_line_MHz": 0.362}, "Ru": {"Vzz_1e21_V_per_m2": 0.47, "asymmetry": 0.0, "isotope": "101Ru", "quadrupole_coupling_size_MHz": 5.19, "highest_NQR_line_MHz": 1.56}, "Al": {"Vzz_1e21_V_per_m2": -2.77, "asymmetry": 0.06, "Vzz_axis": "at 17° to its shortest bond (to Ru)", "isotope": "27Al", "quadrupole_coupling_size_MHz": 9.83, "highest_NQR_line_MHz": 2.95}}}, "ground_state": {"method": "r²SCAN", "program": "dft", "energy_above_hull_meV_per_atom": 107, "magnetic_order": "ferromagnetic"}, "notes_on_the_results": {"notes": ["Among the atoms of Al, Vzz lies along 3 different directions.", "By Löwdin's projections, Al's p orbital along the axis of Vzz holds 0.90 electrons, and the two across it 0.74 each on average. These counts move charge from anions to cations, so they compare only between sites with like neighbours, and to about 0.03 electron. In our tests an imbalance of under 0.2 electron followed the gradient poorly.", "At Ca and Ru, a coarser mesh of k-points may change the gradient by up to a quarter, or by 0.04 × 10²¹ V/m² where it is small.", "The remaining notes are on the crystal's structure and ground state.", "DFT often gives a metal weak moments that the real one lacks, so this one's may not be real.", "The ground state leaves out spin–orbit coupling, which is strong on Ru, and can change or remove the moments, and with them the order and any gap."]}, "run_times": {"this_property": ["r²SCAN single point with electric field gradients, 2 runs (6 atoms, spin-polarised): 24 s (12×12×12 k-mesh) and 47 s (15×15×15 k-mesh) on 16 vCPUs (Intel Xeon).", "r²SCAN single point (6 atoms, 9×9×9 k-mesh, spin-polarised): 56 s on 4 vCPUs (Intel Xeon).", "Together these used 23 vCPU-minutes."]}}